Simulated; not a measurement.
{"property": "capture of carriers at a defect's level", "host": "zinc-blende GaAs", "formula": "GaAs", "space_group": "F-43m", "defect": "B on a site of Ga next to Ga on a site of As", "symbol": "B_Ga–Ga_As", "level": "(+1/0)", "series": ["Capture at the levels of B_Ga–Ga_As in zinc-blende GaAs", "Capture at the (+1/0) level of B_Ga in zinc-blende GaAs, alone and with a neighbouring defect", "Capture at the (+1/0) level of Ga_As in zinc-blende GaAs, alone and with a neighbouring defect"], "method": "Every value is calculated by DFT, and not measured, in our plane-wave PAW DFT code. Each is under its method's name: the screened hybrid HSE06; DD-r²SCAN, which is r²SCAN with a share of 1/ε∞ = 0.086 of unscreened exact exchange; the middle-range hybrid HISS; or plain r²SCAN, whose gap is too narrow. The cell has 216 sites, on r²SCAN's lattice, with one mean-value k-point and smooth cutoffs centred on 300 eV (HSE06 and HISS) and 360 eV (DD-r²SCAN and r²SCAN). The defect's runs and the band edges take large frozen cores for As. Each charge's start came from a search of many sites, shapes and spins in r²SCAN and HSE06, on an earlier build. HSE06 relaxed those starts. To find two states that a downhill path joins, one charge's structure is then given the other charge and relaxed. Each method relaxed both states at those spins, and followed each along the line through the minima, with closed shells kept unpolarised. Lower electronic states were searched for at both minima's structures, and not at the other points. The points take a looser SCF tolerance than the default, which moved a test's energy by under 0.2 meV. Where the carrier leaves its orbital on the defect, the difference of the two curves is extended as a straight line. Levels have Kumagai and Oba's correction (Phys. Rev. B 89, 195205), and count from that method's own band edges. The ions beyond the cell are added, as a second vibration that a point charge displaces, to the relaxation energies, Huang–Rhys factors, light, barriers and cross-sections. Cross-sections follow Alkauskas, Yan and Van de Walle (Phys. Rev. B 90, 075202), on each method's anharmonic curves. All take HSE06's electron–phonon coupling with the bands within 26 meV of the edge, uncorrected for the cell's charge, and a point charge's Sommerfeld factor at HSE06's harmonic mean mass. That analysis is by our own code. There is no spin–orbit coupling, dispersion term, vibrational entropy or narrowing of the gap by vibrations.", "lab_check": {"result": "This kind missed most of the marks that were set before it was compared with measurements. Only its levels passed. The figures are HSE06's, mostly for Si, Ge and GaN, and no gate oxide or silicon nitride was checked.", "levels": "Passed in HSE06 and DD-r²SCAN, and missed in the other two. 55 of 57 were found, and missed by 0.13 eV on average (10% of the gap), and by up to 0.67. DD-r²SCAN's missed by 0.13, HISS's by 0.18 and r²SCAN's by 0.28. Differences within a host missed by 0.14 eV, which is 90% of their mean size, though those over 0.2 eV had the right sign in 93% of pairs. The only three in oxides (Ga₂O₃ and ZnO) were all about 0.4 eV too shallow (34 to 71% of their depth). HSE06's gaps of GaN and AlN are 8% too narrow, and the other hybrids' 5 to 16% too wide. Oxides' gaps may be further off.", "relaxation_energies": "Missed. 20 were too large by 0.17 eV on average (53% of the measured mean), as an offset and not a factor, and the other hybrids' were larger still. In GaN about 0.07 eV of that comes from how the measured ones are defined. Changes within a host were good to 28%, and those over 0.1 eV had the right sign in 96% of pairs. Ten phonon energies were 37% too low, largely as they leave out the ions beyond the cell.", "light": "Missed. All 16 energies were too low, by 0.45 eV on average (17%; DD-r²SCAN's missed by 12% and HISS's by 11%) and by up to 1.3 in ZnO, though changes over 0.2 eV within a host all had the right sign. Ten widths in GaN were within 11% on average, but their order was unreliable.", "cross_sections": "Missed badly. 30 of 44 got a value. The 16 that release under three times their relaxation energy were off by a median factor of 10, and by up to 10⁵. The other 14 were off by a median factor of about 6,000, and by up to 10¹⁰ or more, nearly all too low, as were all 7 at attractive centres.", "barriers": "Missed. The cross-sections' own had a value for only 11, which missed by 0.02 eV on average, or as much as their size. Of the 16 classical barriers on the curves, 8 were under 0.1 eV, and the rest were 0.12 to 2.3 eV. So a high barrier or a small cross-section here doesn't show that the real capture is slow."}, "known_error": "A random sample, of 69 levels of 25 defects, was repeated in HSE06 in a cell about twice as large, at one k-point. In gaps over 2 eV the levels moved by 0.3% of the gap on average, the relaxation energies by 1.5% of their mean and the barriers by 5% of theirs. In narrower gaps those were 1.3%, 7% and 27%, the last mostly in a few cases. Cross-sections typically moved under twofold, but at worst by over 10⁵ (in Ge). By the later, fuller set of those repeats, about one in nine distances between the minima, and one in seven Huang–Rhys factors, moved by 10% or more. Searching 26 crossings in all coordinates changed their barriers by about 20% of their mean, and lowered 5 by over 0.1 eV. In a small cell, VASP's HSE06 repeated 172 sums of the two relaxation energies to 0.3% of their mean in the wider gaps, and to 0.5% in the narrower. In one more it ended in another electronic state, and was 55% higher. A barrier that rests on an extended curve is rough. Searching 61 defects again, with three times the random moves, found a lower state at 7 of their 183 stable charges (4%).", "definitions": "Q is the mass-weighted distance along the straight line from the higher charge's minimum (x = 0) to the lower's (x = 1). A charge's relaxation energy is its energy at the other's structure above its own minimum. Its phonon energy is from the cell's curvature along Q about that minimum, and its Huang–Rhys factor counts the phonons in its relaxation. A barrier on the curves is the least classical energy at which the two states meet, with the carrier at its band's edge. Tunnelling or a crossing off the line can make a real activation energy far lower, and a repulsive centre's field adds to it. Marcus's is (released − λ)²/4λ, for the mean relaxation energy λ, where the two are within twofold. A capture is inverted if it releases more than the final charge's relaxation energy. Light's energies are vertical ones, between the level and that band's edge. They're given where they lie in the gap and both charges keep the carrier on the defect, and don't show that it glows. A width is at half height, for a Gaussian. It takes one vibration along the line for all those in the cell, and so is narrower than they would give wherever soft and stiff ones both take part. A cross-section is for direct capture by many phonons alone, into one final structure, and is the coefficient over √(3kT/m), with the density-of-states mass. It leaves out capture through excited or hydrogen-like states, other vibrations, Auger capture and light, so a real one can be far larger. The carrier is taken to be in its band, though many oxides trap holes by themselves. A host's atom between the sites, with an empty site beside it, has sometimes just swung aside by about 1 Å, with its bonds whole. A small v is a vacancy.", "notes_with_values_in_HSE06_unless_they_name_another_method": ["Some of these results are doubtful; see the notes after them."], "band_gap_eV": {"HSE06": 1.35, "DD-r²SCAN": 1.35, "HISS": 1.72, "r²SCAN": 0.96}, "level_above_valence_band_eV": {"HSE06": 0.23, "DD-r²SCAN": 0.23, "HISS": 0.33, "r²SCAN": 0.09}, "distance_between_the_minima_u½Å": {"HSE06": 2.57, "DD-r²SCAN": 2.36, "HISS": 2.55, "r²SCAN": 2.18}, "longest_move_of_an_atom_Å": {"HSE06": 0.14, "DD-r²SCAN": 0.13, "HISS": 0.15, "r²SCAN": 0.12}, "part_of_each_relaxation_energy_from_ions_beyond_the_cell_eV": 0.01, "states": [{"charge": 1, "net_spin_μB": 1, "structure_in_HSE06": "One Ga lies 0.61 Å from a 4-fold site of As, with 1 B at 2.09 Å, 3 Ga at 2.57 to 3.26 Å and 1 As at 3.26 Å. One B lies on a 4-fold site of Ga, with 1 Ga at 2.09 Å and 3 As at 2.14 to 2.16 Å. Those two atoms are 2.09 Å apart.", "relaxation_is_a_rough_one_from_an_extended_curve_in": "DD-r²SCAN and r²SCAN", "relaxation_energy_eV": {"HSE06": 0.18, "DD-r²SCAN": 0.16, "HISS": 0.23, "r²SCAN": 0.12}, "phonon_energy_meV": {"HSE06": 15, "DD-r²SCAN": 15, "HISS": 17, "r²SCAN": 14}, "Huang_Rhys_factor": {"HSE06": 12.0, "DD-r²SCAN": 10.0, "HISS": 13.0, "r²SCAN": 8.1}}, {"charge": 0, "net_spin_μB": 0, "structure_in_HSE06": "One Ga lies 0.56 Å from a 4-fold site of As, with 1 B at 2.10 Å and 2 Ga at 2.46 Å. One B lies on a 4-fold site of Ga, with 1 Ga at 2.10 Å and 3 As at 2.14 to 2.15 Å. Those two atoms are 2.10 Å apart.", "relaxation_energy_eV": {"HSE06": 0.23, "DD-r²SCAN": 0.21, "HISS": 0.27, "r²SCAN": 0.17}, "phonon_energy_meV": {"HSE06": 17, "DD-r²SCAN": 17, "HISS": 19, "r²SCAN": 17}, "Huang_Rhys_factor": {"HSE06": 13.0, "DD-r²SCAN": 11.0, "HISS": 14.0, "r²SCAN": 9.4}}], "electron_capture": {"reaction": "B_Ga–Ga_As(+1) + e⁻ → B_Ga–Ga_As(0)", "centre": "attractive", "energy_released_eV": {"HSE06": 1.12, "DD-r²SCAN": 1.12, "HISS": 1.39, "r²SCAN": 0.86}, "barrier_rests_on_an_extended_curve_in": "HSE06, DD-r²SCAN and HISS", "barrier_on_the_curves_eV": {"HSE06": 0.73, "DD-r²SCAN": 0.77, "HISS": 1.03, "r²SCAN": "not found, as too few points count"}, "Marcus's_barrier_eV": {"HSE06": 1.03, "DD-r²SCAN": 1.17, "HISS": 1.31, "r²SCAN": 0.92}, "emitted_light_eV": {"HSE06": 0.89, "DD-r²SCAN": 0.91, "HISS": 1.12, "r²SCAN": 0.7}, "its_width_at_0_K_eV": {"HSE06": 0.15, "DD-r²SCAN": 0.15, "HISS": 0.17, "r²SCAN": 0.13}, "absorbed_light_that_frees_the_carrier_eV": {"HSE06": 1.3, "HISS": 1.61}, "doubts_on_the_cross_section": "In HSE06 the capture releases over three times its relaxation energy, where one vibration gives far too little, and other routes usually take over. The coupling along the line is very weak, as it is where symmetry forbids it, so other vibrations, or a band just past the edge, may carry the capture. An attractive centre often captures much faster through its hydrogen-like states.", "direct_multiphonon_cross_section_at_300_K_cm²": {"HSE06": "under 1e-24", "DD-r²SCAN": "under 1e-24", "HISS": "under 1e-24"}, "in_HSE06": {"coupling_eV_per_u½Å": 0.0, "coupling_taken_at": "B_Ga–Ga_As(0)", "Sommerfeld_factor_at_300_K": 3.2}}, "hole_capture": {"reaction": "B_Ga–Ga_As(0) + h⁺ → B_Ga–Ga_As(+1)", "centre": "neutral", "energy_released_eV": {"HSE06": 0.23, "DD-r²SCAN": 0.23, "HISS": 0.33, "r²SCAN": 0.09}, "barrier_rests_on_an_extended_curve_in": "HSE06, DD-r²SCAN, HISS and r²SCAN", "barrier_on_the_curves_eV": {"HSE06": 0.0, "DD-r²SCAN": 0.01, "HISS": 0.02, "r²SCAN": 0.0}, "Marcus's_barrier_eV": {"HSE06": 0.0, "DD-r²SCAN": 0.0, "HISS": 0.01, "r²SCAN": 0.0}, "emitted_light_eV": {"HISS": 0.1}, "absorbed_light_that_frees_the_carrier_eV": {"HSE06": 0.46, "DD-r²SCAN": 0.44, "HISS": 0.6, "r²SCAN": 0.26}, "direct_multiphonon_cross_section_at_300_K_cm²": {"HSE06": 6.7e-14, "DD-r²SCAN": 5.2e-14, "HISS": 4.4e-14}, "its_range_among_the_hybrids_in_decades": 0.2, "in_HSE06": {"coupling_eV_per_u½Å": 0.025, "coupling_taken_at": "B_Ga–Ga_As(+1)", "Sommerfeld_factor_at_300_K": 1.0, "coefficient_at_300_K_cm³_per_s": 1e-06, "cross_section_cm²": {"150 K": 1.1e-13, "450 K": 4.8e-14}, "its_activation_energy_near_300_K_eV": -0.02}}, "agreement_between_methods": {"the_level_lies": {"in the gap's lower half": "HSE06, DD-r²SCAN, HISS and r²SCAN"}, "the_lower_barrier_on_the_curves_is": {"the hole's": "HSE06, DD-r²SCAN and HISS"}, "the_electron's_capture_is": {"inverted": "HSE06, DD-r²SCAN, HISS and r²SCAN"}, "the_hole's_capture_is": {"inverted": "HSE06, DD-r²SCAN and HISS", "not inverted": "r²SCAN"}, "range_of_λ_among_the_hybrids_as_percent_of_its_mean": 29}, "atoms_in_HSE06": {"orbital_that_takes_the_carrier": "By Löwdin's projections at x = 0.5 and one k-point, which can make like atoms differ, it has 20% on Ga1 (mostly p), 12% on Ga3 (mostly p), 12% on Ga2 (mostly p), 6% on As7 (mostly p) and 6% on As6 (mostly p), and 16% on the half of the atoms that is furthest from the defect.", "bonds_and_near_distances_that_change_most_Å_from_+1_to_0": ["Ga3–Ga1 2.574 → 2.455", "Ga2–Ga1 2.574 → 2.456", "As4–Ga2 2.476 → 2.516", "Ga3–As5 2.476 → 2.515", "Ga3–As8 2.439 → 2.479", "Ga2–As9 2.439 → 2.479"], "columns": "atom | place at x = 0, in Å from the defect's middle | move to x = 1, in Å | moments at x = 0 and 1, in μB | Bader charges likewise", "nearest_atoms": ["Ga1 | -0.55 0.70 -0.55 | -0.03 0.01 -0.03 | 0.21 0.00 | 0.26 0.27", "B1 | 0.55 -0.70 0.55 | -0.02 0.02 -0.02 | 0.00 0.00 | -0.02 0.00", "As1 | 1.76 -1.89 -0.75 | -0.01 0.02 -0.01 | 0.01 0.00 | -0.64 -0.65", "As2 | -0.75 -1.89 1.76 | -0.01 0.02 -0.01 | 0.01 0.00 | -0.64 -0.65", "As3 | 1.75 0.62 1.75 | -0.01 0.01 -0.01 | 0.00 0.00 | -0.65 -0.65", "Ga2 | -2.40 2.21 0.40 | 0.02 -0.14 -0.01 | 0.13 0.00 | 0.57 0.51", "Ga3 | 0.40 2.21 -2.40 | -0.01 -0.14 0.02 | 0.13 0.00 | 0.57 0.51", "As4 | -0.97 3.62 1.84 | -0.04 -0.01 -0.01 | 0.03 0.00 | -0.79 -0.80", "As5 | 1.84 3.62 -0.97 | -0.01 -0.01 -0.04 | 0.03 0.00 | -0.79 -0.80", "As6 | 1.87 0.82 -3.79 | 0.05 0.02 -0.05 | 0.07 0.00 | -0.79 -0.82", "As7 | -3.79 0.82 1.87 | -0.05 0.02 0.05 | 0.07 0.00 | -0.79 -0.82", "As8 | -0.98 3.66 -3.80 | 0.04 -0.03 0.02 | 0.01 0.00 | -0.80 -0.81", "As9 | -3.80 3.66 -0.98 | 0.02 -0.03 0.04 | 0.01 0.00 | -0.80 -0.81"]}, "curves_in_HSE06": {"columns": "x | Q in u½Å | the cell's energy in eV above its own minimum, of B_Ga–Ga_As(+1) | of B_Ga–Ga_As(0). Brackets mark a point that the curve leaves out, as one charge's electrons are changing their state there or before it, and a dash one that wasn't obtained.", "points": ["-4.09 | -10.51 | 2.323 | –", "-2.92 | -7.50 | 1.378 | (2.667)", "-1.87 | -4.81 | 0.589 | 1.583", "-0.90 | -2.31 | 0.140 | 0.733", "0.00 | 0.00 | 0.000 | 0.213", "0.25 | 0.64 | 0.011 | 0.121", "0.50 | 1.28 | 0.042 | 0.055", "0.75 | 1.93 | 0.095 | 0.014", "1.00 | 2.57 | 0.165 | 0.000", "1.80 | 4.62 | (0.484) | 0.147", "2.60 | 6.68 | (0.988) | 0.611", "3.39 | 8.72 | – | 1.408", "4.22 | 10.85 | – | 2.603"]}, "host_crystal": {"primitive_cell_Å": ["2.8340 -2.8341 0.0000", "-2.8340 0.0000 -2.8340", "2.8340 2.8341 0.0000"], "supercell_matrix": [[3, 6, 3], [3, 0, 3], [3, 0, -3]], "nearest_image_Å": 17, "means_over_directions_in_r²SCAN": {"optical_permittivity": 11.67, "static_permittivity": 13.6, "mean_longitudinal_optical_phonon_meV": 36}, "masses_of_one_band_and_valley_in_HSE06": {"electron": {"density_of_states": 0.061, "harmonic_mean": 0.061}, "hole": {"density_of_states": 0.58, "harmonic_mean": 0.13}}}, "notes_on_the_results": {"notes_with_values_in_HSE06_unless_they_name_another_method": ["In the search for starts B_Ga–Ga_As(0) had another spin within 0.1 eV, so its spin is undecided.", "In r²SCAN the search's lowest B_Ga–Ga_As(0) had a net spin of 2 μB, but that method's values here are at HSE06's spin.", "At the other charge's structure B_Ga–Ga_As(0) has a lower electronic state than the one whose values are given: by 0.06 eV in r²SCAN (net spin 2 μB).", "In r²SCAN an atom ended over 0.25 Å from its start, so the values are for another structure than HSE06's.", "In this host bonds that should be equal can come out slightly unequal. "]}, "run_times": ["HSE06 relaxation and search for lower electronic states in our DFT code, 3 runs (216 atoms): 25 to 29 s each on one H100.", "HSE06 in our DFT code: both charges' relaxations, the points of both curves, and the searches for lower electronic states (216 atoms): 248 s on one H100.", "HSE06 relaxation of the perfect supercell, and band edges in the primitive cell, in our DFT code (216 atoms): 13 s on one H200.", "HSE06 electron–phonon couplings with the band edges in our DFT code (216 atoms): 202 s on one H100.", "DD-r²SCAN in our DFT code: both charges' relaxations, the points of both curves, and the searches for lower electronic states (216 atoms): 379 s on one H100.", "DD-r²SCAN relaxation of the perfect supercell, and band edges in the primitive cell, in our DFT code (216 atoms): 17 s on one H100.", "HISS in our DFT code: both charges' relaxations, the points of both curves, and the searches for lower electronic states (216 atoms): 354 s on one H100.", "HISS relaxation of the perfect supercell, and band edges in the primitive cell, in our DFT code (216 atoms): 24 s on one H100.", "r²SCAN in our DFT code: both charges' relaxations, the points of both curves, and the searches for lower electronic states (216 atoms): 2,603 s on 32 vCPUs (Intel Xeon 6975P-C).", "r²SCAN relaxation of the perfect supercell, and band edges in the primitive cell, in our DFT code (216 atoms): 34 s on 32 vCPUs (AMD EPYC)."]}